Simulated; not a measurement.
{"formula": "KMgSb", "space_group": "P4/nmm", "property": "spin–orbit splittings at the band edges", "method": {"name": "r²SCAN with spin–orbit coupling", "program": "dft", "known_error": "In our tests on 11 semiconductors with no atom heavier than tellurium, r²SCAN's split-off energies were typically 5% under the measured ones (in Carrier and Wei, arXiv:cond-mat/0403409), while its gaps are usually too narrow, and its spin splittings have had only one test against measurement (Sakano et al., arXiv:1205.3005)."}, "notes": ["The bands, and so the gap, were made self-consistent with spin–orbit coupling, with no atom moved.", "The crystal has an inversion, which with time reversal keeps every level twofold, so no band's spins are split.", "The remaining notes are on the crystal's structure and ground state.", "The gap in r²SCAN+rVV10 is typically 20 to 30% too narrow, by our tests.", "With spin–orbit coupling a gap in r²SCAN+rVV10 is usually too narrow, so it needn't be nearer the real one than the gap without."], "structure": {"origin_choice": 2, "cell": {"a": 4.798, "c": 8.18}, "sites": [["K", "2c", 0.25, 0.25, 0.353], ["Mg", "2a", 0.75, 0.25, 0], ["Sb", "2c", 0.25, 0.25, 0.7987]], "relaxed_in": "r²SCAN+rVV10", "starting_structure": "a measured one from the Crystallography Open Database"}, "values": {"r²SCAN_gap_without_the_coupling_eV": 1.75, "r²SCAN_gap_with_the_coupling_eV": 1.56, "valence_top_at": "Z", "conduction_bottom_at": "Γ", "valence_spin_splitting_meV": 0, "valence_spin_splitting_coefficient_α_eV_Å": 0, "conduction_spin_splitting_meV": 0, "conduction_spin_splitting_coefficient_α_eV_Å": 0}, "ground_state": {"method": "r²SCAN+rVV10", "program": "dft", "energy_above_hull_meV_per_atom": 0, "magnetic_order": "none"}, "notes_on_the_results": {"notes": ["Without the coupling, neither edge is a threefold level that lies clear of the other bands, so no split-off energy is given."]}, "run_times": {"this_property": ["r²SCAN single point, 2 runs (6 atoms): 6 s (75 k-points) and 7 s (192 k-points) on 4 vCPUs (AMD EPYC).", "r²SCAN single point with band energies, 2 runs (6 atoms, 75 k-points): 6 s (bands at 12 k-points) and 9 s (bands at 59 k-points) on 4 vCPUs (AMD EPYC).", "r²SCAN+SOC single point with band energies (6 atoms, 75 k-points, with a search for the band edges over many further k-points): 6 s on 16 vCPUs (AMD EPYC).", "Together these used 3.5 vCPU-minutes."]}}